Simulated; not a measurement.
{"formula": "PrAg2Ge2", "space_group": "I4/mmm", "property": "electric field gradients and quadrupole couplings", "method": {"name": "r²SCAN", "program": "our DFT code", "known_error": "In our tests on 74 crystals, 83 quadrupole couplings of various elements lay typically 10% from the measured ones, and within 25% four times in five, though small ones can be far off."}, "notes": ["The gradients are for atoms at rest. Vzz is the tensor's principal value of largest size. A coupling is the size of eQVzz/h, for the isotope's tabulated quadrupole moment Q (Stone, IAEA, INDC(NDS)-0833, 2021).", "In our tests on five metals of lanthanides with 4f in the core, each relaxed in both codes, our DFT code's and VASP's gradients at atoms other than the lanthanide and Pt differed by up to a quarter, and small ones and their asymmetries by more.", "Any hyperfine field from the 4f moments of Pr is left out.", "The remaining notes are on the crystal's structure and ground state.", "Pr is calculated as trivalent, with its 4f electrons held in the core, so their moment and levels are left out. Its PAW file is pslibrary's, regenerated with an added f projector that was set by agreement with VASP."], "caution": "Some of these results are doubtful; see the notes after them.", "values": {"sites": {"Pr": {"Vzz_1e21_V_per_m2": null}, "Ag": {"Vzz_1e21_V_per_m2": -3.25, "asymmetry": 0.0}, "Ge": {"Vzz_1e21_V_per_m2": 5.27, "asymmetry": 0.0, "Vzz_axis": "along c (towards a neighbouring Ge)", "isotope": "73Ge", "quadrupole_coupling_size_MHz": 25.0, "highest_NQR_line_MHz": 4.16}}}, "structure": {"cell": {"a": 4.312, "c": 11.03}, "sites": [["Pr", "2a", 0, 0, 0], ["Ag", "4d", 0, 0.5, 0.25], ["Ge", "4e", 0, 0, 0.3893]], "relaxed_in": "r²SCAN", "starting_structure": "a calculated one from the Materials Project"}, "ground_state": {"method": "r²SCAN", "program": "our DFT code", "energy_above_hull_meV_per_atom": 0, "magnetic_order_without_4f_moments": "none"}, "notes_on_the_results": {"notes": ["In 10²¹ V/m², Vzz comes out as +3.51 (asymmetry 0.00) at Pr. That isn't given as a value, since the 4f electrons are frozen as a round shell, which leaves out their own gradient.", "By Löwdin's projections, Ge's p orbital along the axis of Vzz holds 0.95 electrons, and the two across it 1.15 each on average. These counts move charge from anions to cations, so they compare only between sites with like neighbours, and to about 0.03 electron. In our tests an imbalance of under 0.2 electron followed the gradient poorly.", "At Ag, a coarser mesh of k-points may change the gradient by up to a quarter, or by 0.04 × 10²¹ V/m² where it is small."]}, "run_times": {"this_property": ["Our DFT code, r²SCAN single point with electric field gradients, 2 runs (5 atoms): 18 s (1,944 k-points) and 32 s (4,000 k-points) on 4 vCPUs (AMD EPYC).", "Our DFT code, r²SCAN single point (5 atoms, 864 k-points): 12 s on 4 vCPUs (AMD EPYC).", "Together these used 4.1 vCPU-minutes."]}}